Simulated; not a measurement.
{"formula": "EuPd2Bi2", "space_group": "P4/nmm", "property": "altermagnetism and spin splitting", "method": {"name": "r²SCAN+rVV10", "program": "dft", "known_error": "Its classing of a given order agreed with a second analysis for all 137 antiferromagnets in our tests, so it is as sure as the calculated order and structure."}, "notes": ["The values leave out spin–orbit coupling.", "The remaining notes are on the crystal's structure and ground state.", "A real form can lie above another if it is made at high pressure or temperature. DFT can also misrank two forms, as r²SCAN puts rutile above anatase, and hcp Co above bcc.", "r²SCAN can make the volume of a compound of divalent Eu 5% too small.", "r²SCAN puts europium's filled 4f states too high, which often closes a gap."], "caution": "The crystal's structure or ground state is in some doubt; see the notes after the results.", "structure": {"origin_choice": 2, "cell": {"a": 4.774, "c": 10.812}, "sites": [["Eu", "2c", 0.25, 0.25, 0.2351], ["Pd", "2a", 0.75, 0.25, 0], ["Pd", "2c", 0.25, 0.25, 0.6295], ["Bi", "2b", 0.75, 0.25, 0.5], ["Bi", "2c", 0.25, 0.25, 0.8745]], "relaxed_in": "r²SCAN+rVV10", "starting_structure": "a calculated one from the Materials Project"}, "values": {"is_altermagnet": false, "largest_spin_moment_within_a_sphere_μB": 6.89}, "ground_state": {"method": "r²SCAN+rVV10", "program": "dft", "energy_above_hull_meV_per_atom": 31, "magnetic_order": "antiferromagnetic"}, "notes_on_the_results": {"notes": ["In the calculated order, spins are opposed in all of the Eu–Eu pairs at 4.77 Å and in half at 6.10 Å. The real crystal's pattern can be another.", "It isn't an altermagnet, since a translation takes one spin's atoms to the other's, which makes the two spins' bands the same at every k-point. None of the orders that were searched is one.", "The remaining notes are on the crystal's structure and ground state.", "Another structure of this formula, one built by analogy with a form of SrPd₂Bi₂, in space group P2_1/m, lies 6 meV per atom below the crystal.", "Spin–orbit coupling takes the ground state's density of states at the Fermi level from 0.53 to 0.77 per eV per atom. So large a change may come from a sharp peak, and is then unreliable.", "r²SCAN+rVV10 can choose the wrong magnetic order in a metal."]}}